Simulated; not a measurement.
{"formula": "VPd5Pt6", "space_group": "Immm", "property": "magnetocrystalline anisotropy and orbital moments", "method": {"name": "r²SCAN with spin–orbit coupling, in the projected form, by second variation, summed by tetrahedra", "program": "dft", "known_error": "On 20 ferromagnetic metals in our tests, given their measured structures and orders, it had the measured easy direction for 16 and the anisotropy constant within a factor of two for 10, but another order can reverse its sign. r²SCAN has no unique form for spins that can tilt. On 60 random magnets with small cells, in the DFT code but with smearing, older PAW data and coarser k-meshes, the spin–orbit part in its multicollinear form, which we trust less, differed from the projected form's by a median of 21%, and had the other sign for 6. In the projected form, second variation came within 10% of self-consistent runs for 56 of the 58 of those that had both."}, "notes": ["With so heavy an element, second variation can be a third off a self-consistent result.", "The anisotropy is for 0 K, and includes the dipolar energy. We haven't tested the orbital moments against measurements.", "An element's sites are numbered as they come in the structure."], "caution": "The crystal's structure or ground state is in some doubt; see the notes after the results.", "values": {"anisotropy_constant_MJ_per_m3": 0.81, "anisotropy_energy_meV_per_magnetic_atom": 0.91, "easy_axis": "a", "hard_axis": "b", "direction_is_clear_of_the_k_point_error": true, "orbital_moments_μB": {"spins along a": {"V": 0.071, "Pd1": -0.012, "Pd2": -0.006, "Pd3": -0.002, "Pt1": 0.027, "Pt2": 0.03}, "spins along c": {"V": 0.037, "Pd1": -0.011, "Pd2": -0.006, "Pd3": -0.002, "Pt1": 0.028, "Pt2": 0.031}}}, "structure": {"cell": {"a": 3.874, "b": 7.855, "c": 11.719}, "sites": [["V", "2a", 0, 0, 0], ["Pd", "2d", 0.5, 0, 0.5], ["Pd", "4i", 0, 0, 0.3357], ["Pd", "4j", 0.5, 0, 0.1651], ["Pt", "4h", 0, 0.2623, 0.5], ["Pt", "8l", 0, 0.2446, 0.1641]], "relaxed_in": "r²SCAN", "starting_structure": "a calculated one from the Alexandria database"}, "ground_state": {"method": "r²SCAN", "program": "dft", "energy_above_hull_meV_per_atom": 7, "magnetic_order": "ferromagnetic"}, "notes_on_the_results": {"notes": ["Spin–orbit coupling is added to the collinear state by second variation. In r²SCAN the spin moments within atomic spheres are V 0.68, Pd3 −0.07, Pt1 −0.06, Pt2 −0.06 μB.", "The easiest direction is a. Spins along c cost 0.91 meV per magnetic atom more, and along b, the hardest, 1.03. The barrier between the first two is K = 0.81 MJ/m³, to within about 0.09 from the k-points and how they are summed.", "In meV per magnetic atom, the energy along c less that along a is made of +0.93 from spin–orbit coupling in second variation with smearing, −0.03 from removing the smearing and +0.00 from the dipolar fields between the atoms (without a sample's shape). Half the change in each element's spin–orbit energy is V −0.04, Pd −0.25, Pt +1.07. That splits what two elements cause together equally between them, and would add up to the first part if second order were exact.", "Orbital moments are means over a site's atoms, projected on orthogonalised (Löwdin) atomic orbitals, in second variation, and positive where parallel to the atom's spin.", "The dipolar part is summed over the spin density of the run without spin–orbit coupling. It leaves out each atom's field on itself, taking an atom to be all the points that lie nearest to it.", "In its projected form, r²SCAN sees the spin density only along the direction that is being tested, so a tilt of the spins away from that direction has no exchange field.", "The finest k-mesh has 10,125 points. The directions' energies are summed on it by tetrahedra, which have no smearing but converge more slowly with the k-mesh. The density, the spin and orbital moments and the elements' shares have a Gaussian smearing of 0.1 eV. The PAW data and the cutoff, of 627 eV, are the defaults of the DFT code.", "The remaining notes are on the crystal's structure and ground state.", "The crystal lies 7 meV per atom above another structure of this formula, one built by analogy with a form of VNi₅Pt₆, in space group Cmmm.", "DFT often gives a metal weak moments that the real one lacks, so this one's may not be real."]}, "run_times": {"this_property": ["r²SCAN single point (12 atoms, 375 k-points, spin-polarised): 1.8 min on 8 vCPUs (Intel Xeon).", "NumPy and SciPy, dipolar sum over the spin density: 10 s on 8 vCPUs (Intel Xeon).", "r²SCAN single point with force-theorem magnetic anisotropy, continued from the converged state, 2 runs (12 atoms, 375 k-points, spin-polarised): 14 min (3,000-point k-mesh for the non-self-consistent bands) and 41 min (10,125-point k-mesh for the non-self-consistent bands) on 8 vCPUs (Intel Xeon).", "Together these used 7.6 vCPU-hours."]}}